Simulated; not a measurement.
{"formula": "La2Ni3AuGe4", "space_group": "P-4m2", "property": "Bader charges", "method": {"name": "r²SCAN, with Bader's analysis of the density", "program": "our DFT code", "known_error": "In our tests on over 100 crystals, our DFT code's and VASP's mean charges of an element differed by 0.01 e in the median, and by about 0.3 e at most, in perchlorates, where our DFT code's match a calculation with all the electrons."}, "notes": ["Sites are numbered by element in the order of the structure's list, and are given only where an element's atoms differ by 0.05 e or more.", "A Bader charge is not an oxidation state: in a salt it's usually smaller, and in an alloy it also counts how the atoms share the space.", "Our own script averages the atoms' charges, and gives any maximum of the density on a bond between two like atoms of a non-metal or metalloid to those atoms.", "Electrons between the atoms, as in an electride, count as an atom's unless the density has a maximum there.", "The values leave out spin–orbit coupling."], "structure": {"cell": {"a": 4.254, "c": 9.906}, "sites": [["La", "2g", 0, 0.5, 0.257], ["Ni", "1a", 0, 0, 0], ["Ni", "2g", 0, 0.5, 0.6148], ["Au", "1b", 0.5, 0.5, 0], ["Ge", "1c", 0.5, 0.5, 0.5], ["Ge", "1d", 0, 0, 0.5], ["Ge", "2g", 0, 0.5, 0.8563]], "relaxed_in": "r²SCAN", "starting_structure": "a calculated one from the Alexandria database"}, "values": {"mean_charges_e": {"La": 1.55, "Ni": -0.38, "Au": -0.86, "Ge": -0.28}, "charges_of_unlike_sites_e": {"Ni1": -0.17, "Ni2": -0.48}, "mean_basin_volumes_Å3": {"La": 20.7, "Ni": 14.7, "Au": 21.9, "Ge": 17.9}}, "ground_state": {"method": "r²SCAN", "program": "our DFT code", "energy_above_hull_meV_per_atom": 20, "magnetic_order": "none"}, "run_times": {"this_property": ["Our DFT code, r²SCAN single point with Bader charges (10 atoms, 486 k-points): 57 s on 4 vCPUs (AMD EPYC)."]}}